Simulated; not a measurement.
{"formula": "Cu5(NH3)4(CN)6", "space_group": "P2_1/c", "property": "effective masses", "method": {"name": "r²SCAN+rVV10 without spin–orbit coupling or phonons, as the bare bands' conductivity masses, averaged over each edge's carriers at 300 K", "program": "The DFT code and BoltzTraP2 26.3.1"}, "notes": ["A carrier's mass is the harmonic mean over directions.", "The distance to the next band is the least at one k-point, among the states within 0.1 eV of the edge.", "The moments are held in their order, which a real crystal may have lost at 300 K. Another order, even of nearly the same energy, can halve or double a heavy mass.", "Values are capped at 50 mₑ. A heavier mass is only rough, and the interpolation's noise can make it far too light.", "Coordinates of k are in the reciprocal axes of the conventional cell.", "The remaining notes are on the crystal's structure and ground state.", "Without a U, the gap in r²SCAN+rVV10 of a compound with moments on an open d shell can be several times too narrow.", "r²SCAN+rVV10 can choose the wrong magnetic order, or give one to a crystal that really has none."], "caution": "Some of these results are doubtful; see the notes after them.", "values": {"electron_mass_mₑ": "over 50", "electron_masses_by_direction_mₑ": {"along b": 33, "at 2° from c": "over 50", "at 2° from the normal to the bc plane": "over 50"}, "electron_mass_within_layers_mₑ": "over 50", "electron_density_of_states_mass_mₑ": 16, "effective_density_of_conduction_states_at_300_K_per_cm3": 1.7e+21, "conduction_bottom_at": "zone-boundary point k = (0, 0.5, 0.5)", "distance_to_the_next_conduction_band_of_its_spin_eV": 0.89, "hole_mass_mₑ": 3.2, "hole_masses_by_direction_mₑ": {"at 23° from the normal to the bc plane": 1.8, "along b": 3.0, "at 2° from [10−1]": 26}, "hole_mass_within_layers_mₑ": 2.2, "hole_density_of_states_mass_mₑ": 6.5, "effective_density_of_valence_states_at_300_K_per_cm3": 4.2e+20, "valence_top_at": "near k = (0.49, 0.16, 0.02)", "distance_to_the_next_valence_band_of_its_spin_eV": 0.0}, "structure": {"cell": {"a": 7.135, "b": 8.821, "c": 12.654, "beta": 120.45}, "sites": [["Cu", "2a", 0, 0, 0], ["Cu", "4e", 0.3266, 0.1035, 0.5403], ["Cu", "4e", 0.3602, 0.0996, 0.8019], ["C", "4e", 0.0974, 0.015, 0.6825], ["C", "4e", 0.3981, 0.1968, 0.0828], ["C", "4e", 0.4598, 0.204, 0.354], ["N", "4e", 0.0631, 0.0394, 0.3948], ["N", "4e", 0.0875, 0.6566, 0.4177], ["N", "4e", 0.1243, 0.6231, 0.6562], ["N", "4e", 0.4513, 0.07, 0.1071], ["N", "4e", 0.4718, 0.582, 0.1122], ["H", "4e", 0.0051, 0.6501, 0.6748], ["H", "4e", 0.0338, 0.1763, 0.17], ["H", "4e", 0.1271, 0.7598, 0.4595], ["H", "4e", 0.2207, 0.6201, 0.415], ["H", "4e", 0.1945, 0.7227, 0.6544], ["H", "4e", 0.2399, 0.5633, 0.7295]], "relaxed_in": "r²SCAN+rVV10", "starting_structure": "a measured one from the Crystallography Open Database"}, "ground_state": {"method": "r²SCAN+rVV10", "program": "dft", "energy_above_hull_meV_per_atom": 170, "magnetic_order": "antiferromagnetic"}, "notes_on_the_results": {"notes": ["Electrons, whose edge lies at the zone-boundary point k = (0, 0.5, 0.5): 33.2 mₑ along b, 620 at 2° from c and 3800 at 2° from the normal to the bc plane, with a harmonic mean of 94. Within the layers the mass runs from 33.2 mₑ along b to 2200 at 24° from the normal to the bc plane, with a harmonic mean of 65, or 39.9 with the heavier counted as 50. Their density-of-states mass, with all bands and valleys, is 16.5 mₑ. At the edge's own wavevector, the next band of its spin lies 1.68 eV higher. Among the states within 0.1 eV of the edge, that vertical distance falls to about 0.89 eV.", "The gap of these bands, 1.19 eV, is well under HSE06's, 3.02, but HSE06 can overstate the gaps of such compounds, so either may be the nearer.", "The remaining notes are on the crystal's structure and ground state.", "Its volume ends 9% smaller and its cell's a ends 7% shorter than in the measured structure from which it began. The calculation leaves out thermal and zero-point expansion.", "The spins lie 7.1 Å or more apart and hardly couple, so they would be paramagnetic at all but the lowest temperatures."], "on_the_method": {"known_error": "We have no test on magnets or on bands as narrow as its electrons' and holes', whose masses depend strongly on the functional, and whose real carriers often hop as small polarons."}}, "run_times": {"this_property": ["r²SCAN+rVV10 single point with band energies, 9 runs (66 atoms, 72 k-points, spin-polarised): from 52 s (bands at 1 k-point) to 3.4 min (bands at 287 k-points) on 16 vCPUs (AMD EPYC), summing to 22 min.", "BoltzTraP2, band interpolation and Boltzmann transport (66 atoms, 18 bands, 695 irreducible k-points): 35 s on 4 vCPUs (AMD EPYC).", "Together these used 5.8 vCPU-hours."]}}